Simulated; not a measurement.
{"formula": "CsH2F3", "space_group": "P2_12_12_1", "property": "electronic permittivity and Born charges", "method": {"name": "HSE06 perturbation theory, with the ions held, on the structure from r²SCAN", "program": "dft", "known_error": "In our tests of HSE06 on 19 crystals without moments, the electronic permittivity was typically 2% from the measured one, and at worst 35% too low, but no tested crystal was molecular or hydrogen-bonded."}, "notes": ["The indices and the reflectance, at normal incidence, hold well below the gap and above the vibrations, and the polarisability is by Clausius and Mossotti's relation. A single permittivity is a mean over directions, and the single index and the reflectance follow from the mean electronic permittivity. The principal indices are listed lowest first, and the birefringence is their spread.", "Tensors have x along a and y in the plane of a and b, and a Born tensor is that of the atom at its site's listed position, with a row for each direction of the field. An element's sites are numbered in the structure's order.", "The structure's stability wasn't tested in HSE06.", "The remaining notes are on the crystal's structure and ground state.", "The gap of a halide in r²SCAN is typically 25 to 35% too narrow, by our tests."], "structure": {"cell": {"a": 7.399, "b": 9.014, "c": 11.399}, "sites": [["Cs", "4a", 0.0182, 0.1446, 0.3898], ["Cs", "4a", 0.0228, 0.2159, 0.8407], ["H", "4a", 0.0229, 0.235, 0.1158], ["H", "4a", 0.038, 0.4105, 0.5589], ["H", "4a", 0.2034, 0.4795, 0.3811], ["H", "4a", 0.2122, 0.0036, 0.1281], ["F", "4a", 0.0643, 0.8725, 0.8896], ["F", "4a", 0.077, 0.8086, 0.4005], ["F", "4a", 0.1587, 0.1446, 0.1373], ["F", "4a", 0.1724, 0.4624, 0.4972], ["F", "4a", 0.236, 0.0993, 0.6257], ["F", "4a", 0.236, 0.4888, 0.2963]], "relaxed_in": "r²SCAN", "starting_structure": "a calculated one from the Materials Project"}, "values": {"electronic_permittivity": 1.89, "refractive_index": 1.38, "principal_refractive_indices": [1.376, 1.376, 1.377], "birefringence": 0.001, "reflectance_below_the_gap": 0.025, "electronic_polarisability_Å3_per_formula_unit": 5.21, "electronic_permittivity_tensor": [[1.89, 0, 0], [0, 1.9, 0], [0, 0, 1.89]], "born_charges_e": [{"site": "Cs1", "mean": 1.28, "tensor": [[1.33, 0.02, -0.01], [-0.03, 1.26, 0.04], [0.01, 0.05, 1.26]]}, {"site": "Cs2", "mean": 1.29, "tensor": [[1.35, -0.02, -0.03], [-0.02, 1.21, -0.03], [-0.01, -0.03, 1.3]]}, {"site": "H1", "mean": 0.88, "tensor": [[1.17, -0.71, 0.21], [-0.74, 0.97, -0.2], [0.21, -0.18, 0.49]]}, {"site": "H2", "mean": 0.87, "tensor": [[1.16, 0.37, -0.62], [0.34, 0.6, -0.21], [-0.67, -0.26, 0.86]]}, {"site": "H3", "mean": 0.86, "tensor": [[0.43, 0.04, -0.35], [0.06, 0.43, -0.22], [-0.28, -0.16, 1.7]]}, {"site": "H4", "mean": 0.87, "tensor": [[0.54, -0.48, -0.03], [-0.45, 1.68, 0.09], [-0.03, 0.09, 0.38]]}, {"site": "F1", "mean": -0.95, "tensor": [[-1.08, 0.19, 0.33], [0.17, -0.8, -0.13], [0.34, -0.14, -0.96]]}, {"site": "F2", "mean": -0.94, "tensor": [[-1.08, -0.38, -0.05], [-0.37, -1.02, -0.07], [-0.05, -0.07, -0.7]]}, {"site": "F3", "mean": -1.18, "tensor": [[-1.23, 0.47, -0.05], [0.47, -1.49, 0.04], [-0.06, 0.04, -0.82]]}, {"site": "F4", "mean": -1.17, "tensor": [[-1.16, -0.14, 0.39], [-0.14, -0.83, 0.17], [0.38, 0.18, -1.5]]}, {"site": "F5", "mean": -0.92, "tensor": [[-0.75, 0.22, 0], [0.22, -1.3, 0.01], [-0.01, 0.03, -0.7]]}, {"site": "F6", "mean": -0.9, "tensor": [[-0.69, -0.01, 0.18], [-0.03, -0.71, 0.11], [0.16, 0.08, -1.3]]}]}, "ground_state": {"method": "r²SCAN", "program": "dft", "energy_above_hull_meV_per_atom": 0, "magnetic_order": "none"}, "run_times": {"this_property": ["HSE06 single point (48 atoms, 4 k-points): 48 s on 16 vCPUs (Intel Xeon).", "HSE06 DFPT permittivity and Born charges with their ground state (48 atoms, 4 k-points, further k-points of its own for the field's response): 1.7 min on 32 vCPUs (Intel Xeon).", "Together these used 67 vCPU-minutes."]}}